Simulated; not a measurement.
{"formula": "Sr2PdIn8", "space_group": "P4/mmm", "property": "electric field gradients and quadrupole couplings", "method": {"name": "r²SCAN", "program": "our DFT code", "known_error": "In our tests on 74 crystals, 83 quadrupole couplings of various elements lay typically 10% from the measured ones, and within 25% four times in five, though small ones can be far off."}, "notes": ["The gradients are for atoms at rest. Vzz is the tensor's principal value of largest size. A coupling is the size of eQVzz/h, for the isotope's tabulated quadrupole moment Q (Stone, IAEA, INDC(NDS)-0833, 2021). A site's number counts its element's sites in the structure's order.", "Spin–orbit coupling is left out, which can move the gradients at and beside In. In our tests it moved some heavy elements' by next to nothing, and Bi's in Bi₂Se₃ by over half.", "The gradient at Pd is what is left of large parts that cancel. In our repeats of gradients over 0.3 × 10²¹ V/m² that passed our other checks, our DFT code's and VASP's sizes differed by over a quarter at 3 of 36 sites of Pd and 12 of 55 of Pt."], "caution": "Some of these results are doubtful; see the notes after them.", "values": {"sites": {"Sr": {"Vzz_1e21_V_per_m2": 0.55, "asymmetry": 0.0, "isotope": "87Sr", "quadrupole_coupling_size_MHz": 4.07, "highest_NQR_line_MHz": 0.678}, "Pd": {"Vzz_1e21_V_per_m2": -1.21, "asymmetry": 0.0, "isotope": "105Pd", "quadrupole_coupling_size_MHz": 19.3, "highest_NQR_line_MHz": 5.79}, "In1": {"Vzz_1e21_V_per_m2": 7.16, "asymmetry": 0.64, "Vzz_axis": "at right angles to c", "isotope": "115In", "quadrupole_coupling_size_MHz": 134, "highest_NQR_line_MHz": 21.5}, "In2": {"Vzz_1e21_V_per_m2": 5.81, "asymmetry": 0.0, "Vzz_axis": "along c", "isotope": "115In", "quadrupole_coupling_size_MHz": 108, "highest_NQR_line_MHz": 18.1}, "In3": {"Vzz_1e21_V_per_m2": 14.9, "asymmetry": 0.18, "Vzz_axis": "at right angles to c", "isotope": "115In", "quadrupole_coupling_size_MHz": 278, "highest_NQR_line_MHz": 46.1}}}, "structure": {"cell": {"a": 4.789, "c": 12.494}, "sites": [["Sr", "2g", 0, 0, 0.3064], ["Pd", "1a", 0, 0, 0], ["In", "2e", 0, 0.5, 0.5], ["In", "2h", 0.5, 0.5, 0.2983], ["In", "4i", 0, 0.5, 0.1196]], "relaxed_in": "r²SCAN", "starting_structure": "a calculated one from the Alexandria database"}, "ground_state": {"method": "r²SCAN", "program": "our DFT code", "energy_above_hull_meV_per_atom": 62, "magnetic_order": "none"}, "notes_on_the_results": {"notes": ["At In2, a coarser mesh of k-points changes the gradient by 5%.", "By Löwdin's projections, In1's p orbital along the axis of Vzz holds 0.51 electrons, and the two across it 0.64 each on average; In2's p orbital along the axis of Vzz holds 0.58 electrons, and the two across it 0.67 each on average; In3's p orbital along the axis of Vzz holds 0.50 electrons, and the two across it 0.70 each on average. These counts move charge from anions to cations, so they compare only between sites with like neighbours, and to about 0.03 electron. In our tests such counts followed large changes of a gradient, but not always those of about 10%.", "At Sr and Pd, a coarser mesh of k-points may change the gradient by up to a quarter, or by 0.04 × 10²¹ V/m² where it is small."]}, "run_times": {"this_property": ["Our DFT code, r²SCAN single point with electric field gradients (11 atoms, 845 k-points): 10 s on 16 vCPUs (AMD EPYC).", "Our DFT code, r²SCAN single point with electric field gradients (11 atoms, 324 k-points): 22 s on 4 vCPUs (AMD EPYC).", "Our DFT code, r²SCAN single point (11 atoms, 324 k-points): 31 s on 4 vCPUs (AMD EPYC).", "Together these used 6.2 vCPU-minutes."]}}